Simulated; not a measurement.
{"formula": "CuGaO2", "space_group": "R-3m", "property": "the electronic and static permittivities, Born charges and optical vibrations at Γ", "method": {"name": "the dielectric response, starting from the crystal as relaxed in PBE0", "program": "our DFT code", "run_in": "PBE0", "as_run": ["Our DFT code calculated the response to a field and the vibrations at Γ by perturbation theory in PBE0, for the relaxed crystal."], "by_quantity": ["birefringence: PBE0, of the electrons alone, at long wavelengths; in size", "refractive index: PBE0, of the electrons alone, at long wavelengths"], "in_general": "Perturbation theory gives the electronic permittivity and, except in most magnets, the Born charges. Where it can't take the ground state's functional, another stands in. Harmonic vibrations give the ions' part. Against measurements, r²SCAN's electronic permittivity was typically 5% off (HSE06's 2%), at worst 31% high or 66% low, and the top frequency 3%. Across 120 crystals, r²SCAN's static permittivity was typically 4% off below 20, and 21% above. Our DFT code gives the electrons' response and force constants. A repeat uses VASP. Our own scripts take slopes where runs give only forces or Berry phases, impose symmetry and sum rules, find the modes, and apply Gonze and Lee's formulas."}, "notes": ["Our DFT code calculated the response to a field and the vibrations at Γ by perturbation theory in PBE0, for the relaxed crystal."], "values": {"electronic_permittivity": 4.71, "static_permittivity": 9.2, "refractive_index": 2.17, "birefringence": 0.234, "lowest_optical_vibration_at_Γ_in_cm⁻¹": 130, "highest_vibration_at_Γ_without_the_longitudinal_shift_in_cm⁻¹": 732, "highest_vibration_at_Γ_with_the_longitudinal_shift_in_cm⁻¹": 766}, "structure": {"cell": {"a": 2.98, "c": 17.13}, "sites": [["Cu", "3a", 0, 0, 0], ["Ga", "3b", 0, 0, 0.5], ["O", "6c", 0, 0, 0.1082]], "relaxed_in": "PBE0", "starting_structure": "a calculated one from the Materials Project"}, "notes_on_the_results": {"notes": ["Electronic permittivity ε∞, with the ions held: 5.04 in the plane of a and b and 4.04 along c, with a mean of 4.71. Well below the gap and above the vibrations, the mean gives a refractive index of 2.170, and the birefringence is 0.234, with the lower index for a field along c.", "Born charges in e, as means over directions: Cu +0.97 (principal values +0.67, +0.67 and +1.56), Ga +3.22 (principal values +2.74, +3.46 and +3.46), O −2.09.", "Static permittivity, with the ions free and the cell held: 10.6 in the plane of a and b and 6.29 along c, with a mean of 9.17. Of the 4.46 that the ions add to the mean, 3.70 comes from the vibration at 379 cm⁻¹ (kinetic energy 76% O and 23% Ga) and 0.66 from that at 626 cm⁻¹ (80% O and 14% Cu). The polar vibrations' mean frequency, weighted by what each adds and taken over inverse squares, is 399 cm⁻¹.", "Optical vibrations at Γ, without the longitudinal shift, in cm⁻¹: 130* (×2), 349*, 366 (×2), 379* (×2), 626*, 732. Those marked * are infrared-active. The lowest one's kinetic energy is 60% Cu and 35% Ga, and the highest one's 100% O. With the field that a long polar wave brings, the highest frequency in any direction is 766 cm⁻¹, and that vibration's kinetic energy is 81% O."]}, "run_times": {"this_calculation": ["Our DFT code, PBE0 DFPT Γ-point phonons with their ground state (4 atoms, 432 k-points): 5.2 min on 16 vCPUs (AMD EPYC).", "Our DFT code, PBE0 single point (4 atoms, 100 k-points): 5 s on 16 vCPUs (AMD EPYC).", "Our DFT code, PBE0 DFPT permittivity and Born charges with their ground state, 2 runs (4 atoms): 55 s (100 k-points) and 96 s (400 k-points) on 16 vCPUs (AMD EPYC).", "Together these used 2.1 vCPU-hours."]}}